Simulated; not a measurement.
{"property": "how strain changes a hop's barrier", "host": "rock-salt ZrN", "formula": "ZrN", "defect": "an interstitial B", "symbol": "B_i", "method": "Plane-wave PAW DFT, in a supercell of 128 sites with 4×4×4 k-points, Methfessel–Paxton smearing of 0.2 eV and the defect's own symmetry, at 0 K and without vibrations, dispersion or spin–orbit coupling. The starts are the lowest form and the highest saddle of the lowest path for long-range travel that a search with elastic bands had found in r²SCAN, without strain and with an older build. PBEsol relaxed the atoms to 0.005 eV/Å without strain, and to 0.01 at each strain of the series. The saddle, to twice those forces, came from a minimum-mode search on 2×2×2 k-points that tested its curvature and order once but not its ends, and was mostly followed by relaxations across that mode and our own Newton steps along it. r²SCAN and RPBE each moved the atoms again, without strain. Each method has its own lattice and elastic constants, and its cutoff's middle is 510 eV in PBEsol, 570 eV in r²SCAN and 510 eV in RPBE. Each relaxed cell was searched for lower electronic states of that symmetry. A strained one starts from the unstrained structure and magnetic order, so another form may come lower under strain. Dipoles come from the stress less the perfect supercell's, averaged over the defect's own symmetry.", "known_error": "This kind missed its check against measurements. The main methods missed five measured migration volumes, all small and four of them in metals, by 93% of their mean size on average, and one in its sign. PBEsol came within 15% on average of ten activation volumes of diffusion in Cu, Ag, Au and Al, but those are mostly the vacancy's formation. Five interstitials' anisotropies at rest in bcc metals came within 4% on average, though four were measured only as one range. No compound or saddle's anisotropy was checked. The k-mesh suits the barrier and the migration volume, in which its error mostly cancels, but is coarse for each state's own relaxation volume and dipole. ", "definitions": "Strain and stress are positive in tension. The conventional cell's a lies along x and its b in the plane of x and y, and tensors are listed as xx, yy, zz, yz, xz and xy. The elastic dipole is minus the formation energy's slope in the strain, with the atoms' chemical potentials fixed. The relaxation volume is that energy's slope in the pressure, where 1 Å³ is 6.24 meV/GPa. It's the crystal's change of volume at a fixed number of sites. An atom's listed neighbours are only its nearest, and may leave out bonds that are over about a tenth longer. The barrier is the saddle's energy over the lowest form's, which needn't lie beside it, and leaves out the defect's formation. The migration dipole is the saddle's less the mean over the lowest form's orientations, and a positive migration volume means that pressure raises the barrier. Under biaxial strain the crystal is a film on the named plane with a free face, and under uniaxial stress a bar along the named direction with free sides, both by linear elasticity. Slopes are for the printed orientation under each equivalent plane or direction. The series takes at each sign the one that lowers the energy most, as if the defect could turn, and does so for the form and the saddle separately, so it gives the easiest copy of this hop, which needn't be enough for long-range travel. The barrier's slopes hold only while a strain splits the lowest form's orientations by less than kT.", "notes": ["Another saddle on the path lay within 0.15 eV of this one, and could become the highest under strain."], "host_crystal": {"space_group": "Fm-3m", "a_b_c_Å": {"PBEsol": [4.552, 4.552, 4.552], "r²SCAN": [4.586, 4.586, 4.586], "RPBE": [4.619, 4.619, 4.619]}, "volume_per_atom_Å3": {"PBEsol": 11.79, "r²SCAN": 12.06, "RPBE": 12.32}, "bulk_modulus_GPa": {"PBEsol": 269, "r²SCAN": 262, "RPBE": 237}, "elastic_constants_in_PBEsol_GPa": {"C11": 582, "C12": 112, "C44": 124}}, "lowest_form": {"structure_in_PBEsol": {"point_group_within_0.04_Å": "3m", "in_words": "One B has 1 N at 1.46 Å, and lies on a site of N, which in the perfect crystal has 6 neighbours at a mean 2.28 Å. One N lies between the sites, with 1 B at 1.46 Å and 4 Zr at 2.04 to 2.19 Å.", "nearest_atoms_Å": ["N 0.42 0.42 0.42", "B -0.42 -0.42 -0.42", "Zr -0.54 1.95 -0.54", "Zr -0.54 -0.54 1.95", "Zr 1.95 -0.54 -0.54", "Zr 1.68 1.68 1.68"]}, "Bader_charges_and_volumes_in_PBEsol": "B -0.63 e and 10.4 Å³; N -1.83 e and 8.9 Å³; the perfect host's N -1.87 e and 12.0 Å³; the perfect host's Zr +1.87 e and 11.6 Å³", "elastic_dipole_eV": {"PBEsol": [21.7, 21.7, 21.7, -4.4, -4.4, -4.4], "r²SCAN": [22.3, 22.3, 22.3, -4.5, -4.5, -4.5], "RPBE": [20.8, 20.8, 20.8, -4.2, -4.2, -4.2]}, "relaxation_volume_Å3": {"PBEsol": 12.9, "r²SCAN": 13.6, "RPBE": 14.1}}, "saddle": {"structure_in_PBEsol": {"point_group_within_0.04_Å": "m", "in_words": "One B lies between the sites, with 1 N at 1.39 Å and 3 Zr at 2.08 to 2.16 Å. The host's other largest moves are Zr by 0.40 Å.", "nearest_atoms_Å": ["B 0.00 0.00 0.00", "N 1.12 0.58 0.58", "Zr -1.80 0.74 0.74", "Zr 0.93 0.64 -1.84", "Zr 0.93 -1.84 0.64"]}, "Bader_charges_and_volumes_in_PBEsol": "B +0.18 e and 6.9 Å³", "elastic_dipole_eV": {"PBEsol": [31.7, 15.4, 15.4, -4.0, -3.7, -3.7], "r²SCAN": [30.8, 16.9, 16.9, -4.0, -3.5, -3.5], "RPBE": [29.3, 16.2, 16.2, -4.0, -3.6, -3.6]}, "relaxation_volume_Å3": {"PBEsol": 12.4, "r²SCAN": 13.2, "RPBE": 13.9}}, "hop": {"largest_moves_between_its_ends": "N by (-0.9, -0.9, -0.9) Å and B by (-0.9, -0.9, -0.9) Å", "barrier_eV": {"PBEsol": 2.39, "r²SCAN": 2.64, "RPBE": 2.43}, "migration_dipole_eV": {"PBEsol": [9.9, -6.3, -6.3, -4.0, -3.7, -3.7], "r²SCAN": [8.6, -5.3, -5.3, -4.0, -3.5, -3.5], "RPBE": [8.5, -4.6, -4.6, -4.0, -3.6, -3.6]}, "migration_volume_Å3": {"PBEsol": -0.5, "r²SCAN": -0.4, "RPBE": -0.1}, "slopes_of_the_barrier": {"meV_per_%_of_biaxial_strain": {"(0 0 1), (0 1 0)": {"PBEsol": -61, "r²SCAN": -55, "RPBE": -59}, "(1 0 0)": {"PBEsol": 164, "r²SCAN": 143, "RPBE": 128}}, "meV_per_%_of_strain_under_uniaxial_stress": {"[1 0 0]": {"PBEsol": -120, "r²SCAN": -104, "RPBE": -102}, "[0 1 0], [0 0 1]": {"PBEsol": 69, "r²SCAN": 59, "RPBE": 53}}}, "classical_rates_with_an_assumed_prefactor_of_1e13_per_s": {"at_400_°C": {"log10_of_hops_per_s": {"PBEsol": -4.9, "r²SCAN": -6.8, "RPBE": -5.2}, "factor_at_1_GPa_of_pressure": {"PBEsol": 1.1, "r²SCAN": 1.0, "RPBE": 1.0}, "range_of_the_methods_in_decades": 1.9}}}, "agreement_of_the_methods": "Each of the defect's volumes and slopes has 3 methods. Of the 7 that aren't close to zero, they agree on every sign, and their range is a median 15% of the largest size.", "series_in_PBEsol": {"hydrostatic_pressure": {"volume_change_%": [-1.5, 0.0, 1.5], "pressure_GPa": [4.17, 0.0, -3.89], "lowest_form": {"mean_distance_from_B_to_its_1_nearest_N_Å": [1.452, 1.456, 1.46]}, "saddle": {"mean_distance_from_B_to_its_1_nearest_N_Å": [1.38, 1.385, 1.39]}, "barrier_eV": [2.375, 2.39, 2.402]}, "biaxial_strain_on_(0 0 1)_unless_another_is_named": {"strain_%": [-2.0, -1.0, 0.0, 1.0, 2.0], "stress_GPa": [-14.84, -6.95, 0.0, 6.1, 11.43], "volume_change_per_unit_strain": 1.61, "lowest_form": {"mean_distance_from_B_to_its_1_nearest_N_Å": [1.447, 1.451, 1.456, 1.46, 1.464]}, "saddle": {"plane": ["(1 0 0)", "(1 0 0)", null, "(0 0 1)", "(0 0 1)"], "mean_distance_from_B_to_its_1_nearest_N_Å": [1.404, 1.395, 1.385, 1.399, 1.412]}, "barrier_eV": [2.096, 2.234, 2.39, 2.331, 2.279]}, "uniaxial_stress_along_[1 0 0]_unless_another_is_named": {"strain_%": [-1.0, 0.0, 1.0], "stress_GPa": [-5.77, 0.0, 5.15], "volume_change_per_unit_strain": 0.68, "lowest_form": {"mean_distance_from_B_to_its_1_nearest_N_Å": [1.454, 1.456, 1.458]}, "saddle": {"direction": ["[0 1 0]", null, "[1 0 0]"], "mean_distance_from_B_to_its_1_nearest_N_Å": [1.391, 1.385, 1.399]}, "barrier_eV": [2.315, 2.39, 2.291]}}, "run_times": ["PBEsol relaxation and search for lower states of the perfect supercell, in the DFT code (128 atoms): 78 s on 32 vCPUs (AMD EPYC).", "PBEsol relaxation and search for lower states, in the DFT code (129 atoms): 1,092 s on 32 vCPUs (Intel Xeon).", "PBEsol relaxations and searches for lower states under strain of the perfect supercell, in the DFT code, 5 runs (128 atoms): 150 to 630 s each on 32 vCPUs (AMD EPYC, Intel Xeon).", "PBEsol relaxations and searches for lower states under strain, in the DFT code, 3 runs (129 atoms): 651 to 1,403 s each on 32 vCPUs (AMD EPYC, Intel Xeon).", "PBEsol saddle search, in the DFT code (129 atoms): 666 s on 32 vCPUs (Intel Xeon).", "PBEsol saddle search and search for lower states, in the DFT code (129 atoms): 768 s on 32 vCPUs (AMD EPYC).", "PBEsol saddle searches and searches for lower states under strain, in the DFT code, 3 runs (129 atoms): 926 to 2,775 s each on 32 vCPUs (AMD EPYC, Intel Xeon).", "r²SCAN relaxation and search for lower states of the perfect supercell, in the DFT code (128 atoms): 92 s on 32 vCPUs (AMD EPYC).", "r²SCAN relaxation and search for lower states, in the DFT code (129 atoms): 1,061 s on 32 vCPUs (AMD EPYC).", "r²SCAN saddle search and search for lower states, in the DFT code (129 atoms): 1,713 s on 32 vCPUs (Intel Xeon).", "RPBE relaxation and search for lower states of the perfect supercell, in the DFT code (128 atoms): 78 s on 32 vCPUs (Intel Xeon).", "RPBE relaxation and search for lower states, in the DFT code (129 atoms): 497 s on 32 vCPUs (AMD EPYC 9755).", "RPBE saddle search and search for lower states, in the DFT code (129 atoms): 724 s on 32 vCPUs (Intel Xeon)."]}